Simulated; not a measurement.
{"formula": "K2ClF6", "space_group": "C2/m", "property": "band gap", "method": {"name": "HSE06, without phonons or spin–orbit coupling", "program": "dft", "known_error": "We have no test on such magnets, and in our tests on 44 magnetic insulators of 3d metals HSE06 missed the measured gap by 0.7 eV on average."}, "notes": ["Whether the gap is direct is judged in the zone of the magnetic cell, which is twice as large as the crystal's primitive cell and folds its bands.", "The remaining notes are on the crystal's structure and ground state.", "r²SCAN can choose the wrong magnetic order, or give one to a crystal that really has none."], "structure": {"cell": {"a": 10.779, "b": 5.425, "c": 4.609, "beta": 89.8}, "sites": [["K", "4i", 0.3224, 0, 0.7284], ["Cl", "2a", 0, 0, 0], ["F", "4i", 0.1954, 0, 0.2316], ["F", "8j", 0.0655, 0.2356, 0.7761]], "relaxed_in": "r²SCAN", "starting_structure": "a calculated one from the Alexandria database"}, "values": {"band_gap_eV": 1.92, "gap_type": "direct", "least_direct_gap_eV": 1.92, "sizes_of_the_largest_moments_within_atomic_spheres_μB": {"F": 0.28, "Cl": 0.24}}, "ground_state": {"method": "r²SCAN", "program": "dft", "energy_above_hull_meV_per_atom": 38, "band_gap_eV": 1.16, "magnetic_order": "antiferromagnetic"}, "run_times": {"this_property": ["HSE06 single point with band energies (18 atoms, 30 k-points, bands at 7 k-points, spin-polarised): 40 s on 16 vCPUs (Intel Xeon)."]}}